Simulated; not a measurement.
{"step": "Ru(tmm)(CO)3* → Ru(CO)3* + tmm*", "covered_by": "O*, 16 in the cell, or 10.1 a nm²", "abbreviations": {"tmm": "trimethylenemethane, C4H6"}, "face": "Ru(0001)", "about": "Part of a network of reactions for the thermal atomic layer deposition of Ru on itself. The slab was cut from the crystal at rev-vdW-DF2's lattice (a = 2.711, c = 4.276 Å), and is 6.4 Å thick, with its lowest 50% of atoms held. In rev-vdW-DF2's tests of this slab with Cl, CO and an adatom, a finer k-mesh than the energies' moved an energy of adsorption by up to 0.01 eV (0.5%), a wider cell (where the site was the same) by 0.01 eV (0.6%), and more held layers by 0.07 eV (3.3%), where the percentages are of those energies' mean size.", "method": "Plane-wave PAW DFT in our DFT code. rev-vdW-DF2 made the structures and vibrations, from starts that learned potentials proposed, and r²SCAN+rVV10, optB88-vdW and RPBE are single points on those structures. optB88-vdW is close kin to rev-vdW-DF2, so their agreement shows little. RPBE has no dispersion, so it binds large fragments too weakly, to the slab and to each other. A star marks what is adsorbed. Energies are electronic, with no zero-point energy unless they say so. PET-MAD ran with D3 dispersion. The slab is Ru100, with its lowest 50 atoms held, in a cell of 1.59 nm² by 27.5 Å, with a dipole correction. Its k-mesh is 2×2 shifted for structures and 3×3 shifted for energies, which are extrapolated from a Gaussian smearing of 0.2 eV. Each energy had a search for lower electronic states. rev-vdW-DF2's also tested for a magnet, and the other methods have spin only where it found one. In a bond or a structure the slab's atoms are marked (s) and the layer's (l), and z is from the slab's highest atom under the layer alone. Atoms count as bonded within 1.22 times the sum of their covalent radii plus 0.1 Å, and hollows of different stacking aren't told apart. Wavenumbers are with the slab held still, so by the reduced mass the stretch of a bond to one of its atoms is too low, by up to about half where that atom is much the lighter. The layer is held still too, so the stretch of a heavy atom's bond to one of its light atoms can be several times too low. The layer's copies are spectators, and whatever the equation names is added to them. Every structure has that same count, which stay whole on the slab but are arranged anew, and its energy is taken against the layer alone, as its own search arranged it, which needn't be the lowest way. What is added can squeeze the spectators into the rest of a small cell, which can cost more than on a wide face at this coverage. Only a metal atom that is added, bare or in a complex, may bond to spectators, and not if one of its ligands is their like. Any other bond to one counts as another species, and so as another step. Whether such a layer would form, or last at a process's temperature, isn't tested here. Each reactant and product is at its lowest found, in a cell of its own with the whole layer. But Ru(tmm)(CO)3* was sought by landing the free molecule, so a lower form may lie behind a barrier. A path may pass through such a form, and the values still count from the given one.", "the_layer_alone_in_rev-vdW-DF2": {"copies_by_their_bonds": {"O to 3 Ru": 16}}, "search": "The learned potential PET-MAD began 32 scans, tried tops in 160 further arrangements of the spectators, and refined the lowest. Another search began from a low pose of Ru(tmm)(CO)3* that DFT had relaxed. DFT tried only the lowest few paths, and a lower one may exist. Moves between sites, of the spectators too, are taken to be faster than the step.", "known_errors": ["Against 15 barriers of small molecules on Ru, Rh, Ir and NiAl, derived from measurements (three are those of functionals that match molecular beams, one of them RPBE), the mean absolute error was 0.41 eV (46% of the mean size) in rev-vdW-DF2, 0.50 (55%) in r²SCAN+rVV10, 0.35 (39%) in optB88-vdW and 0.16 (18%) in RPBE. On average rev-vdW-DF2 put the 7 from the gas 0.56 eV (77%) too low, the 5 splittings on the surface 0.29 eV (31%) too low and the 3 recombinations 0.28 eV (22%) too high. In rev-vdW-DF2, 29 differences between them of over 0.2 eV (0.87 on average) were 58% off, and 86% had the right sign. So rev-vdW-DF2 missed our pass mark (0.2 eV and 25%, with differences under 50% off and 85% right in sign). RPBE met it. Trends between faces are barely tested. No measured case had a halogen, a precursor or a large ligand, or was on Mo or a silicide.", "In all 26 whole reactions that were checked against tabulated enthalpies (of metal halides, carbonyls and RuO₄), all four methods put the way from the gaseous precursor to the film too far uphill, by a mean 1.6 to 1.9 eV a molecule (47% to 57% of the mean size). Their spread doesn't show this error, and how it's shared among the steps is unknown.", "That check is of clean faces. Among spectators only two values were checked, water's binding among O on Ru and CO's barrier to burning among O on Rh (with 0.44 of a layer, against the measured 0.5), and the mean absolute error was 0.18 eV (20% of the mean size) in rev-vdW-DF2, 0.33 (37%) in r²SCAN+rVV10, 0.18 (21%) in optB88-vdW and 0.27 (30%) in RPBE. These are too few for a pass.", "A lower arrangement may exist. A fragment that is no step's reactant has seldom had such a start.", "Of 161 random states and tops on covered faces, a search twice as long from another seed found one lower by over 0.1 eV for 29 (18%), by 1.12 eV at most, and only a higher one for 25. It found one for 1 of the 2 that had none.", "In 14 random cases with no spin in the narrower cells, VASP's r²SCAN+rVV10 gave the saddles' heights over their two ends within 0.008 eV of this program's on average (1.0% of their mean size), and 0.04 eV at worst."], "outcome": "The top is a saddle that was converged on DFT's forces, with a negative curvature along its mode. DFT relaxations from its two sides gave the structures before and after it. Those could stop at 0.05 eV/Å, so either may be a shelf and no true minimum. It's the highest point of a path of several stages, not all of which DFT followed.", "top_above_the_reactants_eV": {"covered": {"rev-vdW-DF2": 1.76, "r²SCAN+rVV10": 1.97, "optB88-vdW": 1.66, "RPBE": 1.71, "range": "0.31 eV, 17% of their mean size (0.31 eV without RPBE)"}, "clean": {"rev-vdW-DF2": 0.41, "r²SCAN+rVV10": 0.39, "optB88-vdW": 0.49, "RPBE": 0.68}}, "top_above_the_free_molecule_eV": {"covered": {"rev-vdW-DF2": 0.31, "r²SCAN+rVV10": -0.06, "optB88-vdW": 0.22, "RPBE": 2.8, "range": "2.86 eV, 337% of their mean size (0.37 eV without RPBE)", "signs": "differ"}, "clean": {"rev-vdW-DF2": -2.99, "r²SCAN+rVV10": -3.6, "optB88-vdW": -2.72, "RPBE": -0.39}}, "rise_of_the_top_from_the_clean_face_eV": {"rev-vdW-DF2": 3.3, "r²SCAN+rVV10": 3.54, "optB88-vdW": 2.94, "RPBE": 3.2, "range": "0.60 eV, 18% of their mean size (0.60 eV without RPBE)", "signs": "agree"}, "entrance": "PET-MAD pressed the molecule through the layer onto the slab and lifted it off in several ways, and DFT relaxed only the highest point of the lowest one or two, with the height of its centre held and springs that keep its bonds from stretching far, which can raise it. A point whose layer then moved by over 0.8 Å is passed over, so the easiest way in may be lower. It lay 3.0 Å from the slab, and at 0.28 eV against the free molecule in rev-vdW-DF2. It was still 1.5 Å above the layer there, so that energy probably comes from bending the molecule or rearranging the layer, which weren't told apart. It may be a real cost of getting ready to bind, or may be the search's.", "rates": {"about": "By transition-state theory, at kT/h over the highest in free energy of the top and the two sides, with no tunnelling, diffusion or count of equivalent paths. Where two fragments meet, a constant is per site, and is to be multiplied by both coverages. The adsorbate's atoms vibrate harmonically on a rigid slab, with imaginary modes and those under 50 cm⁻¹ raised to that, which understates the entropy of what is loosely bound. They leave out the layer's own vibrations and the entropy of its arrangements. The products apart have no energy here, so no rise to them is counted.", "°C": [200, 300, 400], "forward": {"rev-vdW-DF2_zero_point_change_to_the_top_eV": -0.07, "rev-vdW-DF2_prefactor_over_the_top_at_300_°C_per_s": "2.6e+13", "log10_rate_constant_per_s": {"rev-vdW-DF2": [-4.7, -1.5, 0.8], "r²SCAN+rVV10": [-7.0, -3.3, -0.8], "optB88-vdW": [-3.6, -0.6, 1.5], "RPBE": [-4.1, -1.0, 1.2], "range": [3.4, 2.7, 2.3], "range_without_RPBE": [3.4, 2.7, 2.3]}}, "from_the_gas": {"about": "Of an ideal gas that is trapped at every collision, and then either leaves or takes this step, on 15 sites a nm². It assumes a free way to where the path begins, which may be a ready hole in the layer, so the real chance may be orders of magnitude lower.", "collisions_per_site_and_s_at_10_Pa": [5200.0, 4700.0, 4400.0], "log10_chance_per_collision_if_the_way_in_is_free": {"rev-vdW-DF2": [-9.0, -8.3, -7.8], "r²SCAN+rVV10": [-5.0, -5.0, -4.9], "optB88-vdW": [-8.0, -7.5, -7.0], "RPBE": [-35.5, -30.2, -26.4], "range": [30.5, 25.2, 21.5], "range_without_RPBE": [4.0, 3.3, 2.9]}}}, "in_rev-vdW-DF2": {"apart": {"Ru(tmm)(CO)3*": "Ru to 3 Ru; C to 1 Ru (×2)"}, "along_the_path": {"before": {"eV_against_the_top_on_the_structures_mesh": -0.5, "parting_Ru1–C6_Å": 2.39, "bonded": "Ru to 3 Ru; C to 1 Ru (×3)"}, "top": {"eV_against_the_top_on_the_structures_mesh": 0.0, "parting_Ru1–C6_Å": 3.32, "bonded": "Ru to 3 Ru; C to 1 Ru (×3)"}, "after": {"eV_against_the_top_on_the_structures_mesh": -0.38, "parting_Ru1–C6_Å": 4.02, "bonded": "Ru to 3 Ru; C to 1 Ru (×3); Ru to a spectator's O (×2)"}}, "at_the_top": {"bonds_to_the_slab_Å": {"Ru1–Ru(s)": [2.56, 2.76, 2.88], "C2–Ru(s)": [2.24], "C6–Ru(s)": [2.28], "C12–Ru(s)": [2.12]}, "own_bonds_Å": {"C2–C5": 1.47, "C5–C6": 1.46, "C5–C9": 1.36, "Ru1–C12": 2.0, "C12–O13": 1.18, "Ru1–C14": 1.9, "C14–O15": 1.15, "Ru1–C16": 1.88, "C16–O17": 1.15}, "bader_charge_e": 0.06, "bader_charges_e": {"Ru1": 0.56, "C2": -0.14, "C5": 0.03, "C6": -0.19, "C9": -0.02, "C12": 0.77, "O13": -1.06, "C14": 0.93, "O15": -1.07, "C16": 1.0, "O17": -1.07}, "work_function_eV": {"the_layer_alone": 6.42, "with_it": 6.0}, "wavenumbers_cm-1": "21i 40 48 67 83 97 103 118 137 150 163 208 215 265 295 326 356 382 392 399 430 453 460 470 481 559 589 606 656 745 870 894 949 994 1022 1050 1087 1296 1367 1393 1428 1541 1813 1972 2020 2980 2997 3051 3057 3081 3151", "to_the_nearest_spectators_Å": ["H4–O(l) 1.95", "H7–O(l) 2.10", "C5–O(l) 2.47"], "structure_Å": "Ru1 0.00 0.00 2.12; C2 -4.14 3.96 2.24; H3 -4.21 5.01 2.57; H4 -5.08 3.43 2.39; C5 -2.97 3.25 2.76; C6 -2.72 1.90 2.24; H7 -3.59 1.23 2.33; H8 -1.86 1.46 2.75; C9 -2.12 3.83 3.65; H10 -2.31 4.84 4.02; H11 -1.25 3.31 4.04; C12 0.60 1.91 2.09; O13 0.94 2.70 2.89; C14 -1.18 -0.53 3.50; O15 -1.90 -0.88 4.33; C16 1.37 -0.65 3.23; O17 2.19 -1.03 3.93; Ru(s) -0.90 -0.69 -0.18; Ru(s) 1.79 -0.65 -0.04; Ru(s) 0.47 1.69 -0.02; Ru(s) -3.65 4.00 0.05; Ru(s) -2.23 1.66 0.03; O(l) -6.25 2.46 1.16; O(l) -4.90 0.10 1.14; O(l) -2.14 4.84 1.06"}}, "notes": ["On the clean face, the reactants are still whole on both sides of the saddle, so it only changes how they're bound.", "The two faces' tops are bound in unlike ways, so their difference includes a change of path.", "In RPBE the reactant lies above the free molecule at this structure, so barriers and rates from that state mean little there."], "doubts": ["Some of these results are doubtful; see the notes after them."], "notes_on_the_results": {"doubts": ["In rev-vdW-DF2 1 of 5 starts of Ru(tmm)(CO)3* on the clean face didn't stay as they were. The lowest of those became Ru(tmm)(CO)2* + CO*, 0.20 eV below the given state, which may be short-lived."]}, "run_times": ["a search for a fragment's layers with the learned potential PET-MAD (137 atoms): 3,325 s on 16 vCPUs (AMD EPYC).", "anneals by molecular dynamics, and relaxations with a learned potential, and not DFT (116 atoms): 103 s on one shared H100.", "relaxations with a learned potential, and not DFT (116 atoms): 1 s on one shared H100.", "rev-vdW-DF2 relaxation of a slab in our DFT code, 4 runs (116 atoms): 72 to 121 s each on 16 vCPUs (AMD EPYC).", "rev-vdW-DF2 single point on a slab in our DFT code, with a search for lower electronic states, 4 runs (116 to 133 atoms): 77 to 1,065 s each on 16 vCPUs (AMD EPYC).", "a search for a fragment's poses with the learned potential PET-MAD (117 atoms): 906 s on 16 vCPUs (AMD EPYC).", "a search for a step's saddles with the learned potential PET-MAD, 4 runs (117 to 133 atoms): 2,198 to 5,770 s each on 16 vCPUs (AMD EPYC).", "a search for a fragment's poses among spectators with the learned potential PET-MAD (133 atoms): 1,175 s on 16 vCPUs (AMD EPYC).", "rev-vdW-DF2 search for a saddle and its ends in our DFT code, with the learned potential PET-MAD choosing the steps, 2 runs (133 atoms): 1,588 to 4,567 s each on 16 vCPUs (AMD EPYC).", "r²SCAN+rVV10 single point on a slab in our DFT code, with a search for lower electronic states, 2 runs (116 to 133 atoms): 572 to 950 s each on 16 vCPUs (AMD EPYC, Intel Xeon).", "optB88-vdW single point on a slab in our DFT code, with a search for lower electronic states, 2 runs (116 to 133 atoms): 109 to 226 s each on 16 vCPUs (AMD EPYC).", "RPBE single point on a slab in our DFT code, with a search for lower electronic states, 2 runs (116 to 133 atoms): 77 to 348 s each on 16 vCPUs (AMD EPYC, Intel Xeon).", "rev-vdW-DF2 force constants of an adsorbate by finite differences in our DFT code, 3 runs (133 atoms): 1,408 to 4,280 s each on 16 vCPUs (AMD EPYC, Intel Xeon)."]}